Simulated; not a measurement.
{"film": "amorphous Ge₂As₃Se₅", "guest": "Ge", "method": "Plane-wave PAW DFT in our DFT code, at Γ, in fixed periodic cells with one added atom of the guest. Many starts were proposed by a learned potential, and r²SCAN found every structure here, with a cutoff of 330 eV, coarse grids and a held total spin. Energies are single points at those structures, with a free spin and the program's search for lower electronic states, in r²SCAN, r²SCAN+rVV10 and PBEsol at 570 eV, and in HSE06 and DD-PBE0 at 510 eV. (The cutoffs are smooth, and the program's warnings quote their upper ends, 10% higher.) Another method may prefer another site, spin or path than r²SCAN's. DD-PBE0 is PBE0 with 1/ε∞ of exact exchange, here 0.14. A full shell with a wide gap was tested for a magnetic state only in r²SCAN. There is no spin–orbit coupling, and no thermal or zero-point term. A cell's highest filled and lowest empty Kohn–Sham levels are given where they lie at the guest, shifted for its images, which can put them outside the gap.", "cells": "The film is modelled by 6 periodic cells, with no surface, which were chosen from 10 for a low energy and a wide gap. First a learned NEP potential quenched them from the melt at a median rate of about 0.5 K/ps under 0.3 GPa, and the learned PET-MAD-S 1.6 annealed those. r²SCAN, in an earlier build of our DFT code, then aged each by keeping whichever of over 100 local disturbances lowered it, and r²SCAN+rVV10 relaxed it to zero stress. This record uses 2 of them.", "check_against_measurements": "We found no measured energy of solution or charge level to check these against. In As₂Se₃, cells with Cu, Ag or Au are stablest at −1 at mid-gap, while tracers of all three drift as about +1 in the real glass. In HSE06, +1 lies under 0.1 eV higher (4% of the gap or less). The guest's Bader charge is nearly the same at both, so the glass holds the two further electrons. Ten ions' bonds in silica, two silicate glasses and As₂Se₃ were a mean of 3.7% from those in X-ray absorption, and mostly too long, which missed our mark of 3%. The measured ions have compensating charges nearby, which these lack, and six are in a glass of another composition.", "known_errors": "Cells scatter by a median 0.14 eV, and in 10 trials another seed's first search moved the stablest energy by a mean of 0.15 eV (each about 6% of a typical one), and at worst by 0.65 eV. In cells four times as large, 9 energies at charge +1 moved by a mean of 0.02 eV (about 1%), 16 at +2 by 0.10 eV (2%), and 10 at higher charges by 0.25 eV (5%), and at worst by 0.53 eV. About a tenth of charged sites have a potential that is centred away from the guest, and can be further off. VASP's r²SCAN, at the same structures, differed from 21 energies of solution by a mean of 0.04 eV (1.5%). A search twice as hard found a site over 0.1 eV lower for 16 of 81 charges, and ended that much higher for 3. Real films have rarer and deeper sites, and other defects, than a few small cells do, and their density may differ.", "film_alone": {"atoms_in_a_cell": {"As": 30, "Ge": 20, "Se": 50}, "density_g_per_cm3": 4.48, "r²SCAN_permittivity_at_Γ_as_a_median_of_three_cells": {"static": 9.21, "optical": 6.99}, "gap_at_Γ_eV": {"r²SCAN": 1.32, "r²SCAN+rVV10": 1.31, "PBEsol": 1.06, "HSE06": 1.78, "DD-PBE0": 1.85}, "flaws_summed_over_these_cells": {"As with 4 bonds": 1, "Ge with 3 bonds": 2, "Ge with 2 bonds": 2, "Se with 3 bonds": 3, "Se with 1 bonds": 2}}, "definitions": "An energy of solution is that of moving one atom from its own crystal (diamond-type Ge, relaxed in each semilocal method on a dense mesh), or from the vacuum, to the lowest site found in a cell. Any electrons go to or from the middle of that method's gap. A real contact sets another Fermi level, and each eV higher adds the charge × 1 eV, so a negative energy needn't mean that the metal dissolves. A charge is the whole cell's, and needn't be the guest's oxidation state. Its images are corrected by Kumagai and Oba's scheme. Charges from 0 to +4 were tried. A learned potential relaxed over 100 starts in a cell, in its voids and its bonds, and at each charge r²SCAN relaxed the lowest few and some others. The guest replaces no atom, so a slow reaction with the film could end lower. A charge has values only if r²SCAN leaves no loose electron, hole or spin in the film in at least half of the cells, though the film's own bonds may take up or give a pair of electrons. A level under 0 or over the gap lies in a band. Two of the film's atoms count as bonded up to 0.33 Å over their covalent radii's sum, unless both are Si, Ge, B or P and they share two or more N, O or C neighbours. A bond is listed as broken or made only if their distance also changes by over 0.5 Å, and a metal's contacts with metals, Si or Ge aren't listed.", "stablest_charge_at_mid-gap": {"r²SCAN": "0", "r²SCAN+rVV10": "0", "PBEsol": "0", "HSE06": "0", "DD-PBE0": "0"}, "its_mean_energy_of_solution_eV": {"from_its_crystal": {"r²SCAN": 0.09, "r²SCAN+rVV10": -0.04, "PBEsol": -0.16}, "from_the_free_atom": {"r²SCAN": -3.79, "r²SCAN+rVV10": -4.1, "PBEsol": -4.31, "HSE06": -3.61, "DD-PBE0": -3.66}}, "references'_moments_μB": {"the_free_atom": 2.0}, "mean_charge_levels_over_the_valence_edge_eV": {"r²SCAN": {"+4/+2": -0.34, "+2/0": 0.12}, "r²SCAN+rVV10": {"+4/+2": -0.35, "+2/0": 0.11}, "PBEsol": {"+4/+2": -0.38, "+2/0": 0.1}, "HSE06": {"+4/+2": -0.13, "+2/0": 0.4}, "DD-PBE0": {"+4/+2": -0.08, "+2/0": 0.43}}, "methods_agree_on": {"the_stablest_charge": true, "the_sign_from_its_crystal": false, "the_sign_from_the_free_atom": true}, "by_charge": {"0": {"mean_from_its_crystal_eV": {"r²SCAN": 0.09, "r²SCAN+rVV10": -0.04, "PBEsol": -0.16}, "mean_from_the_free_atom_eV": {"r²SCAN": -3.79, "r²SCAN+rVV10": -4.1, "PBEsol": -4.31, "HSE06": -3.61, "DD-PBE0": -3.66}, "r²SCAN_lowest_sites": {"cell 1": {"from_its_crystal_eV": -0.06, "film's_bonds_changed": {"broken": {"As–Se": 3, "As–As": 1}, "made": {"As–As": 1, "As–Se": 2}}, "neighbours_Å": "Se 2.46, Se 2.51, As 2.75", "guest's_Bader_charge_e": 0.67, "cell's_moment_μB": 0, "atoms_within_3.6_Å_of_the_guest_xyz": "Se -1.70 0.21 1.77; Se -1.81 0.61 -1.63; As -0.69 -2.61 -0.49; Se 1.47 -2.25 2.17"}, "cell 2": {"from_its_crystal_eV": 0.24, "film's_bonds_changed": {"broken": {"Se–Se": 1}}, "neighbours_Å": "Se 2.50, Se 2.52, Se 2.73", "guest's_Bader_charge_e": 0.72, "cell's_moment_μB": 0, "atoms_within_3.6_Å_of_the_guest_xyz": "Se 0.40 0.72 -2.35; Se 1.56 -1.97 -0.10; Se -2.32 -1.23 -0.72; Ge 2.90 -0.71 1.34; As -1.99 0.36 -2.62; Se 3.10 1.61 0.75"}}}, "+2": {"mean_from_its_crystal_eV": {"r²SCAN": 1.17, "r²SCAN+rVV10": 1.04, "PBEsol": 0.69}, "mean_from_the_free_atom_eV": {"r²SCAN": -2.71, "r²SCAN+rVV10": -3.02, "PBEsol": -3.46, "HSE06": -2.63, "DD-PBE0": -2.68}, "r²SCAN_lowest_sites": {"cell 1": {"from_its_crystal_eV": 0.94, "charge_correction_in_that_eV": 0.54, "film's_bonds_changed": "none", "neighbours_Å": "Se 2.52, Se 2.63, Se 2.71, Se 2.98", "guest's_Bader_charge_e": 0.73, "cell's_moment_μB": 0, "atoms_within_3.6_Å_of_the_guest_xyz": "Se 0.62 2.22 1.01; Se 1.70 0.62 -1.91; Se -1.68 0.83 -1.95; Se 1.95 -1.69 1.49; Ge -2.14 0.14 2.54"}, "cell 2": {"from_its_crystal_eV": 1.39, "charge_correction_in_that_eV": 0.48, "film's_bonds_changed": {"broken": {"As–As": 1, "Ge–Se": 2}, "made": {"As–Se": 1, "Ge–Se": 1}}, "neighbours_Å": "Se 2.46, Se 2.60, As 2.65, Ge 2.89", "guest's_Bader_charge_e": 0.58, "cell's_moment_μB": 0, "atoms_within_3.6_Å_of_the_guest_xyz": "Se 0.67 2.27 -0.65; Se 1.56 -0.04 2.08; As 1.64 -1.00 -1.83; Ge -2.43 -0.88 -1.28; Se -1.04 0.10 -3.36; Se -2.12 1.73 2.31; Ge 2.60 -2.08 1.34"}}}, "+4": {"mean_from_its_crystal_eV": {"r²SCAN": 3.17, "r²SCAN+rVV10": 3.05, "PBEsol": 2.51}, "mean_from_the_free_atom_eV": {"r²SCAN": -0.7, "r²SCAN+rVV10": -1.01, "PBEsol": -1.64, "HSE06": -0.59, "DD-PBE0": -0.67}, "r²SCAN_lowest_sites": {"cell 1": {"from_its_crystal_eV": 3.23, "charge_correction_in_that_eV": 1.68, "film's_bonds_changed": {"broken": {"Ge–Se": 3}, "made": {"As–Se": 1, "Ge–Se": 3}}, "neighbours_Å": "Se 2.48, Se 2.57, Se 2.59", "guest's_Bader_charge_e": 0.68, "cell's_moment_μB": 0, "atoms_within_3.6_Å_of_the_guest_xyz": "Se -0.68 2.32 0.56; Se 2.05 -0.38 1.51; Se -1.66 -0.56 1.91; Ge 2.12 -0.21 -2.46; Se -2.55 0.95 -1.91; Se 0.03 -3.55 0.34"}, "cell 2": {"from_its_crystal_eV": 3.12, "charge_correction_in_that_eV": 1.45, "film's_bonds_changed": {"broken": {"As–Se": 4}, "made": {"As–Se": 3, "Ge–Se": 1}}, "neighbours_Å": "Se 2.39, Se 2.40, Se 2.41, As 2.47", "guest's_Bader_charge_e": 0.82, "cell's_moment_μB": 0, "atoms_within_3.6_Å_of_the_guest_xyz": "Se 0.91 0.08 -2.21; Se 0.10 2.28 0.73; Se 1.31 -1.15 1.66; As -2.25 -0.85 -0.54"}}}}, "charges_with_no_value": {"+1": "In r²SCAN much of the spin lies in the film, away from the guest, in most or all of the cells.", "+3": "In r²SCAN a hole lies in the film, or in a new bond between its anions, in most or all of the cells."}, "doubts": ["Some of these results are doubtful; see the notes after them."], "notes_on_the_results": {"doubts": ["No lower charge than the stablest was tried.", "At charge 0 in cell 1, the guest binds to or undoes a flaw of the cell's own (As with 4 bonds, Ge with 2 bonds, Se with 1 bonds), which may hold some of the charge, and may be rarer in a real film.", "At charge +2 in cell 1, the guest binds to or undoes a flaw of the cell's own (Se with 1 bonds), which may hold some of the charge, and may be rarer in a real film.", "At charge +2 in cell 2, the guest binds to or undoes a flaw of the cell's own (Ge with 3 bonds, Se with 1 bonds, Se with 3 bonds), which may hold some of the charge, and may be rarer in a real film.", "At charge +4 in cell 1, in r²SCAN, r²SCAN+rVV10, PBEsol, HSE06 and DD-PBE0, a hole lies in the film, or in a new bond between its anions.", "At charge +4 in cell 1, the guest binds to or undoes a flaw of the cell's own (Se with 1 bonds, Se with 3 bonds), which may hold some of the charge, and may be rarer in a real film.", "At charge +4 in cell 2, the guest binds to or undoes a flaw of the cell's own (Ge with 3 bonds, Se with 1 bonds, Se with 3 bonds), which may hold some of the charge, and may be rarer in a real film."]}, "run_times": ["the guest's starting places, by geometry alone, 2 runs: 9 to 10 s each on 4 vCPUs (AMD EPYC 9755).", "relaxations with a learned potential, and not DFT, 20 runs (101 atoms): 3 to 16 s each on one shared H100.", "relaxations at each charge, in r²SCAN at the searches' cutoff, in our DFT code, 2 runs (101 atoms): 130 to 169 s each on one H100.", "single points in r²SCAN, then r²SCAN+rVV10, then PBEsol, with the search for lower states, in our DFT code, 8 runs (100 to 101 atoms): 223 to 962 s each on 8 vCPUs (AMD EPYC, AMD EPYC 9755, Intel Xeon).", "single points in HSE06, then DD-PBE0, with the search for lower states, in our DFT code, 2 runs (100 atoms): 1,172 to 3,849 s each on 16 vCPUs (AMD EPYC, Intel Xeon).", "relaxations at each charge, in r²SCAN at the searches' cutoff, in our DFT code, 2 runs (101 atoms): 580 to 1,712 s each on 4 vCPUs (AMD EPYC 9755).", "single points in HSE06, then DD-PBE0, with the search for lower states, in our DFT code, 6 runs (101 atoms): 44 to 64 s each on one H100.", "relaxations of the film with the guest taken out, in r²SCAN at the searches' cutoff, in our DFT code, 2 runs (100 atoms): 721 to 1,466 s each on 4 vCPUs (AMD EPYC 9755).", "single points in r²SCAN, with the search for lower states, in our DFT code, 2 runs (100 atoms): 202 to 362 s each on 8 vCPUs (AMD EPYC 9755).", "the free atom in r²SCAN, in our DFT code (1 atoms): 193 s on 8 vCPUs (AMD EPYC).", "the free atom in r²SCAN+rVV10, in our DFT code (1 atoms): 156 s on 8 vCPUs (AMD EPYC).", "the free atom in PBEsol, in our DFT code (1 atoms): 48 s on 8 vCPUs (AMD EPYC).", "the free atom in HSE06, in our DFT code (1 atoms): 116 s on 8 vCPUs (AMD EPYC).", "the free atom in DD-PBE0, in our DFT code (1 atoms): 88 s on 8 vCPUs (AMD EPYC 9755).", "the guest's own crystal, relaxed in r²SCAN, in our DFT code (2 atoms): 9 s on 8 vCPUs (AMD EPYC).", "the guest's own crystal, relaxed in r²SCAN+rVV10, in our DFT code (2 atoms): 16 s on 8 vCPUs (AMD EPYC).", "the guest's own crystal, relaxed in PBEsol, in our DFT code (2 atoms): 8 s on 8 vCPUs (AMD EPYC)."]}